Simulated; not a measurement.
{"formula": "SrPd2Au", "space_group": "R-3m", "property": "electric field gradients and quadrupole couplings", "method": {"name": "r²SCAN", "program": "our DFT code", "known_error": "These runs use's own PAW data, which differ from the ground state's."}, "notes": ["The gradients are for atoms at rest. Vzz is the tensor's principal value of largest size. A coupling is the size of eQVzz/h, for the isotope's tabulated quadrupole moment Q (Stone, IAEA, INDC(NDS)-0833, 2021). A site's number counts its element's sites in the structure's order.", "Spin–orbit coupling is left out, which can move the gradients at and beside Au. In our tests it moved some heavy elements' by next to nothing, and Bi's in Bi₂Se₃ by over half."], "caution": "Some of these results are doubtful; see the notes after them.", "values": {"sites": {"Sr1": {"Vzz_1e21_V_per_m2": 7.3, "asymmetry": 0.0, "isotope": "87Sr", "quadrupole_coupling_size_MHz": 53.8, "highest_NQR_line_MHz": 8.97}, "Sr2": {"Vzz_1e21_V_per_m2": 1.07, "asymmetry": 0.0, "isotope": "87Sr", "quadrupole_coupling_size_MHz": 7.87, "highest_NQR_line_MHz": 1.31}, "Pd": {"Vzz_1e21_V_per_m2": -9.64, "asymmetry": 0.53, "isotope": "105Pd", "quadrupole_coupling_size_MHz": 154, "highest_NQR_line_MHz": 44.0}, "Au1": {"Vzz_1e21_V_per_m2": -33.8, "asymmetry": 0.0, "Vzz_axis": "along c", "isotope": "197Au", "quadrupole_coupling_size_MHz": 447, "highest_NQR_line_MHz": 223}, "Au2": {"Vzz_1e21_V_per_m2": -25.8, "asymmetry": 0.0, "Vzz_axis": "along c", "isotope": "197Au", "quadrupole_coupling_size_MHz": 341, "highest_NQR_line_MHz": 171}}}, "structure": {"cell": {"a": 5.578, "c": 26.946}, "sites": [["Sr", "3a", 0, 0, 0], ["Sr", "6c", 0, 0, 0.1386], ["Pd", "18h", 0.1654, 0.8346, 0.2496], ["Au", "3b", 0, 0, 0.5], ["Au", "6c", 0, 0, 0.3329]], "relaxed_in": "r²SCAN", "starting_structure": "a calculated one from the Alexandria database"}, "ground_state": {"method": "r²SCAN", "program": "our DFT code", "energy_above_hull_meV_per_atom": 0, "magnetic_order": "none"}, "notes_on_the_results": {"notes": ["By Löwdin's projections in our DFT code, Au1's d orbitals hold 9.65 electrons, and dxy + dx²−y² − (dxz + dyz)/2 − dz² is +0.03, with z along the axis of Vzz; Au2's d orbitals hold 9.71 electrons, and dxy + dx²−y² − (dxz + dyz)/2 − dz² is +0.04, with z along the axis of Vzz. These counts move charge from anions to cations, so they compare only between sites with like neighbours, and to about 0.03 electron. A positive imbalance makes Vzz more positive, but uneven p orbitals, which aren't counted, often outweigh it.", "The gradient at Pd is what is left of large parts that cancel. In our repeats of gradients over 0.3 × 10²¹ V/m² that passed our other checks, our DFT code's and VASP's sizes differed by over a quarter at 3 of 36 sites of Pd.", "The gradient at Au1 and Au2 is less sure than the known error says. Those of linear gold(I) were 11 to 38% too small, and those of square-planar gold(III) up to 1.9 mm/s off, most of all where the measured one is near zero.", "At Sr1, Sr2 and Pd, a coarser mesh of k-points may change the gradient by up to a quarter, or by 0.04 × 10²¹ V/m² where it is small."]}, "run_times": {"this_property": ["Our DFT code, r²SCAN single point with electric field gradients (12 atoms, 864 k-points): 39 s on 4 vCPUs (Intel Xeon).", "Our DFT code, r²SCAN single point with electric field gradients on a coarser k-mesh as a check (12 atoms, 392 k-points): 39 s on 4 vCPUs (Intel Xeon).", "Our DFT code, r²SCAN single point (12 atoms, 392 k-points): 36 s on 4 vCPUs (AMD EPYC).", "Together these used 7.6 vCPU-minutes."]}}